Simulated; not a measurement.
{"formula": "BiCu3O2(SeO3)2Cl", "space_group": "Pmn2_1", "property": "relaxed structure and ground state", "method": {"name": "RPBE", "program": "dft", "in_general": "The crystal is relaxed with density functional theory in a plane-wave PAW code, using RPBE, a GGA functional, with spin. DFT starts from a learned potential's guess (PET-MAD or PET-OMat) where that lies near the starting structure, and from the starting structure too where the guess goes far. A few collinear magnetic orders are tried wherever a moment survives, and the relaxation keeps the starting symmetry unless such an order lowers it. All this is at 0 K, for perfectly ordered crystals, without zero-point energy, spin–orbit coupling, a Hubbard U or long-range dispersion forces.", "caveats": ["Spin–orbit coupling, which is left out, may narrow or close this gap. In our tests on 266 insulators with bismuth, pooled over methods from PBE and r²SCAN to hybrids and G₀W₀, it took 0.45 eV off the gap in the median, and up to 1.7."]}, "structure": {"cell": {"a": 6.489, "b": 7.834, "c": 9.992}, "sites": [["Bi", "2a", 0, 0.2216, 0], ["Cu", "2a", 0, 0.7995, 0.0014], ["Cu", "4b", 0.2391, 0.0111, 0.2611], ["Se", "2a", 0, 0.6324, 0.6958], ["Se", "2a", 0, 0.6356, 0.3041], ["Cl", "2a", 0, 0.1505, 0.4559], ["O", "2a", 0, 0.6087, 0.8652], ["O", "2a", 0, 0.6098, 0.1344], ["O", "2a", 0, 0.9871, 0.8687], ["O", "2a", 0, 0.9904, 0.1354], ["O", "4b", 0.2094, 0.7681, 0.6647], ["O", "4b", 0.2122, 0.7702, 0.332]], "relaxed_in": "RPBE", "starting_structure": "a measured one from the Crystallography Open Database", "before_relaxation": {"space_group": "Pmmn", "origin_choice": 2, "cell": {"a": 6.354, "b": 9.63, "c": 7.22}, "sites": [["Bi", "2a", 0.25, 0.25, 0.2416], ["Cu", "2a", 0.25, 0.25, 0.7922], ["Cu", "4c", 0, 0, 0], ["Se", "4e", 0.25, 0.557, 0.6096], ["Cl", "2b", 0.25, 0.75, 0.1488], ["O", "4e", 0.25, 0.1113, 0.9941], ["O", "4e", 0.25, 0.1173, 0.5872], ["O", "8g", 0.0409, 0.5836, 0.7552]]}}, "values": {"volume_Å3_per_atom": 16.93, "density_g_per_cm3": 4.71, "formation_energy_eV_per_atom": -0.671, "band_gap_eV": 0.55, "least_direct_gap_eV": 0.58, "magnetic_order": "antiferromagnetic", "net_spin_moment_μB_per_formula_unit": 0.0, "largest_atomic_spin_moment_μB": 0.58}, "measured": ["The calculation began from the structure of COD 9001309 (Pring et al., American Mineralogist 75, 1421, 1990)."], "notes_on_the_results": {"notes": ["Relaxed BiCu₃O₂(SeO₃)₂Cl: space group Pmn2_1, 30 atoms in the primitive cell, 16.93 Å³ per atom, 4.71 g/cm³", "The crystal began in space group Pmmn with 30 atoms in the primitive cell, and lost some of that symmetry.", "Neighbours: Bi has 6 O (2 at 2.26, 2 at 2.50 and 2 at 2.51 Å). Cu1 has 4 O at 1.98 to 2.02 Å [CuO₄ square, angles 84 to 96°]. Cu2 has 4 O (1 at 2.00, 2 at 2.01 and 1 at 2.02 Å) and 1 Cl at 2.72 Å [CuO₄Cl square pyramid]. Se1 and Se2 have 3 O at 1.70 to 1.76 Å [SeO₃ trigonal pyramid]. Cl has 2 Cu at 2.72 Å (70° apart). O1 and O2 have 1 Se at 1.70 to 1.71 Å and 1 Cu at 1.99 to 2.02 Å (Se–O–Cu 125 to 126°). O3 and O4 have 3 Cu at 1.98 to 2.01 Å and 1 Bi at 2.26 Å. O5 and O6 have 1 Se at 1.75 to 1.76 Å, 1 Cu at 2.01 to 2.02 Å (Se–O–Cu 124 to 125°) and 1 Bi at 2.50 to 2.51 Å. The shortest Cu–Cu distance is 3.10 Å and Bi–Cu 3.31 Å.", "The strongest bonds, judged by their lengths, form layers, and the shortest contact between those is Bi–O at 3.32 Å.", "DFT ends in this structure from a learned potential's guess, which lay near the starting structure.", "Formation energy: −0.671 eV per atom, from rhombohedral Bi (space group R-3m), fcc Cu (space group Fm-3m), trigonal Se (space group P3_121), Cl₂ molecules and O₂ molecules.", "Magnetism: antiferromagnetic, with no net moment. Spins are parallel out to 3.39 Å, and opposed in all of the Cu1–Cu2 pairs at 3.45 Å. The spins form (001) layers 2.4 to 2.6 Å apart, two up and two down. The moments within atomic spheres, whose radii are about 0.4 of each atom's shortest bond and so grow with it, are Cu1 ±0.57, Cu2 ±0.58, O3 ±0.23, O4 ±0.07, O1 ±0.06, O2 ±0.04, O6 ±0.05, O5 ±0.06 μB.", "This is the lowest state found from 21 collinear starts. On the structure to which parallel spins first relaxed, rougher runs with fewer k-points give the states these energies in meV per Cu, by the share of Cu–Cu pairs that are opposed: none at 3.24 Å, half at 3.36 Å, none at 6.72 Å and half at 6.91 Å, −0.9; this order (none at 3.24 Å, half at 3.36 Å, all at 6.72 Å and half at 6.91 Å), −0.9; none at 3.24 Å, none at 3.36 Å, none at 6.72 Å and all at 6.91 Å, −0.1; parallel, 0; all at 3.24 Å, half at 3.36 Å, none at 6.72 Å and half at 6.91 Å, +8.8. With each relaxed and with the full k-points, this state lies 5.5 meV per Cu below parallel spins. The order that is lowest in the list ends 2.9 meV per Cu above this one. The list leaves out further states, from +3.0 up.", "Parallel spins gain 7.3 meV per Cu by a distortion that changes the crystal's symmetry, to which an opposed order led, and the comparison allows for that.", "Band gap (RPBE): 0.55 eV, indirect, from a point near k = (0.17, 0, 0) to the zone-boundary point k = (0, 0.5, 0.5). The least direct gap is 0.58 eV, at a point near k = (0.33, 0.5, 0.5). Spin–orbit coupling, which is left out, may narrow or close this gap. In our tests on 266 insulators with bismuth, pooled over methods from PBE and r²SCAN to hybrids and G₀W₀, it took 0.45 eV off the gap in the median, and up to 1.7. Here k is in the reciprocal axes of the conventional cell."]}, "run_times": {"this_calculation": ["The learned potential PET-MAD, first guess at the structure, which DFT may not use (30 atoms): 13 s on 4 vCPUs (AMD EPYC).", "RPBE single point, 18 runs (30 atoms): from 16 s (24 k-points, light settings) to 65 s (24 k-points, spin-polarised, light settings) on 4 vCPUs, summing to 10 min.", "RPBE single point, 11 runs (spin-polarised): from 10 s (30 atoms, 54 k-points, light settings) to 46 s (30 atoms, 96 k-points) on 16 vCPUs, summing to 3.8 min.", "RPBE relaxation, 11 runs (spin-polarised): from 18 s (30 atoms, 54 k-points, 2 steps) to 3.5 min (30 atoms, 54 k-points, 8 steps) on 16 vCPUs, summing to 15 min.", "RPBE single point with band energies, 3 runs (30 atoms, 72 k-points, spin-polarised): from 76 s (bands at 97 k-points) to 3.5 min (bands at 15 k-points) on 16 vCPUs, summing to 6.1 min.", "Together these used 7.3 vCPU-hours."]}}